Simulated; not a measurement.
{"formula": "Ir4Ge5", "space_group": "P-4c2", "property": "elastic stiffness", "method": {"name": "r²SCAN, from the stresses under small strains with the atoms relaxed, at 0 K", "program": "dft", "known_error": "In our tests of r²SCAN on semiconductors and insulators without moments, the bulk modulus was typically 6% from the measured one (167 crystals), and the shear modulus 4%, mostly too high (57)."}, "notes": ["The values leave out spin–orbit coupling.", "The remaining notes are on the crystal's structure and ground state.", "In an intermetallic compound, boride, carbide or silicide of a transition metal, the gap in r²SCAN can be too wide as well as too narrow."], "caution": "Some of these results are doubtful; see the notes after them.", "values": {"bulk_modulus_GPa": null, "shear_modulus_GPa": null, "young_modulus_GPa": null, "poisson_ratio": null, "elastically_stable": null, "elastic_constants_GPa": null, "density_g_per_cm3": 12.9}, "structure": {"cell": {"a": 5.643, "c": 18.365}, "sites": [["Ir", "2a", 0, 0, 0.25], ["Ir", "2c", 0, 0, 0], ["Ir", "4h", 0.5, 0.5, 0.1361], ["Ir", "4i", 0, 0.5, 0.0557], ["Ir", "4i", 0, 0.5, 0.3237], ["Ge", "4e", 0.3222, 0.3222, 0.25], ["Ge", "8j", 0.1465, 0.2252, 0.6448], ["Ge", "8j", 0.1961, 0.341, 0.4445]], "relaxed_in": "r²SCAN", "starting_structure": "a calculated one from the Materials Project"}, "ground_state": {"method": "r²SCAN", "program": "dft", "energy_above_hull_meV_per_atom": 0, "magnetic_order": "none"}, "notes_on_the_results": {"notes": ["A strain of about 1% moves atoms by up to 0.24 Å, too far for the stresses to be taken as linear in it, so there are no reliable elastic constants. The crystal is very soft along that motion, or unstable. Atoms of the site Ge2, counting that element's sites in the structure's order, move furthest, one of them roughly along [02−1], under the strain ε₂ = +1%, ε₅ = −1.5% (x along a and y in the plane of a and b).", "A linear fit to the stresses all the same gives, in GPa, C₁₁ = 253, C₁₂ = 176, C₁₃ = 139, C₃₃ = 327, C₄₄ = 107, C₆₆ = 107 (atoms relaxed under strains of about 1%, x along a and y in the plane of a and b). Hill's mean of those gives a bulk modulus of 193 GPa and a shear modulus of 82.9 GPa. These numbers may be far off, and don't count as results.", "The remaining notes are on the crystal's structure and ground state.", "Learned potentials relaxed some other structures of this formula and put them higher, and DFT didn't calculate them, so one may still be lower.", "The ground state's band edges weren't searched for again with spin–orbit coupling, so its gap with that may be too wide."]}, "run_times": {"this_property": ["r²SCAN relaxation in a fixed cell for the elastic constants, 4 runs (36 atoms, 576 k-points): from 34 min (5 steps) to 2.2 h (9 steps) on 16 vCPUs (AMD EPYC), summing to 5.7 h."]}}